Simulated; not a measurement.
{"formula": "LaRh5Sb2", "space_group": "Immm", "property": "orbital make-up of the electronic states", "method": {"name": "r²SCAN, with Löwdin's projections of the states", "program": "our DFT code", "known_error": "In our tests on 61 crystals, our DFT code and VASP agreed within 0.05 eV on a centre and 1 point on a share nine times in ten, but another choice of orbitals often changes a share by 10 to 60% of itself, and typically moves a centre by 0.1 eV, or by 0.3 for an early metal's d and 0.7 for a metal's p."}, "notes": ["Our DFT code projects the states on free atoms' orbitals, made orthogonal by Löwdin's method, and our own script averages over energy, so counts and shares are approximate.", "A shell's centre is the mean energy of the middle 80% of its filled states, over all its element's atoms, and its marks are the means around their 10% and 90% points. Its count includes its share of the bonds, so a formally empty shell has one too.", "Energies are from the Fermi level, and states are counted down to −12 eV, or −17 for La 5d, Sb 5s and Sb 5p. A shell may have gaps between its marks, so its centre is a mean and needn't be a level. Weight in a distant band can pull a mark far out, and the centre too.", "Densities of states are of both spins, and are converged to about 5%, except beside narrow peaks and in dips. Those at the Fermi level are averaged over about 0.1 eV, so beside a steep edge they take in its tail.", "The rest of the states lies in shells that aren't named, such as most elements' outer s, or in no orbital, as between the atoms. Most metals' empty p shells aren't projected on, so their neighbours' counts and shares take in part of that weight.", "The d shell of La is wide enough to take in part of the neighbours' states, so its weight in the filled states and at the Fermi level can be too high.", "The f shell of La is empty in the free atom, so its count is mixed in from other states, and its weight in the filled states and at the Fermi level depends much on the projection.", "These states are calculated without spin–orbit coupling, which would split Sb 5p."], "structure": {"cell": {"a": 4.001, "b": 7.166, "c": 10.412}, "sites": [["La", "2a", 0, 0, 0], ["Rh", "2d", 0.5, 0, 0.5], ["Rh", "8l", 0, 0.1933, 0.365], ["Sb", "4j", 0.5, 0, 0.2569]], "relaxed_in": "r²SCAN", "starting_structure": "a calculated one from the Alexandria database"}, "values": {"filled_shells": {"La 5d": {"electrons_per_atom": 2.1, "centre_eV": -2.4, "lower_mark_eV": -6.5, "upper_mark_eV": -0.4}, "La 4f": {"electrons_per_atom": 0.2, "centre_eV": -1.56, "lower_mark_eV": -4.2, "upper_mark_eV": -0.2}, "Rh 4d": {"electrons_per_atom": 8.4, "centre_eV": -2.34, "lower_mark_eV": -4.5, "upper_mark_eV": -0.7}, "Sb 5s": {"electrons_per_atom": 1.5, "centre_eV": -10.52, "lower_mark_eV": -11.2, "upper_mark_eV": -5.9}, "Sb 5p": {"electrons_per_atom": 3.1, "centre_eV": -4.38, "lower_mark_eV": -5.7, "upper_mark_eV": -1.5}}, "states_at_the_fermi_level_per_eV_per_atom": 0.65, "mean_states_per_eV_per_atom_in_ranges_from_the_fermi_level": {"−1.5 to 0 eV": 1.24, "−0.3 to 0 eV": 0.82, "0 to 0.3 eV": 0.56, "0 to 1.5 eV": 0.55}, "shares_at_the_fermi_level_percent": {"Rh 4d": 69, "Sb 5p": 10, "La 5d": 9, "Sb 5s": 2, "La 4f": 1, "the rest": 8}, "states_at_the_fermi_level_per_eV_per_atom_of_its_element": {"La 5d": 0.49, "La 4f": 0.074, "Rh 4d": 0.72, "Sb 5s": 0.053, "Sb 5p": 0.27}}, "ground_state": {"method": "r²SCAN", "program": "our DFT code", "energy_above_hull_meV_per_atom": 73, "magnetic_order": "none"}, "notes_on_the_results": {"notes": ["Within 1.5 eV of the Fermi level the density of states, per eV and atom and averaged over about 0.1 eV, is highest (1.73) at −1.10 eV. Within 1.5 eV of the Fermi level it is lowest (0.32) at +0.65 eV."]}, "run_times": {"this_property": ["Our DFT code, r²SCAN single point with density of states (8 atoms, 10×10×10 k-mesh, 19×19×19 k-mesh for the density of states): 72 s on 16 vCPUs (AMD EPYC)."]}}